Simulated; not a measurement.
{"material": "amorphous SiO₂/largely crystalline HfO₂ with an oxide layer of 75% Ga and 25% Sc", "family": "dipole layers between amorphous silica and largely crystalline hafnia", "design": {"dopant": "Sc", "codopant": "Ga", "share": 75}, "added_cations_1e14_per_cm2": {"Ga": 5.44, "Sc": 1.81}, "method": "Learned potentials made this structure. NEP89 quenched the two films, and PET-MAD relaxed them, and then, with every mass set to 25 u, melted the middle of the stack at 5000 K, held it at 3200 K for 4.5 ps, cooled it to 1400 K in 9 ps and then to 100 K, and relaxed it. r²SCAN at 500 eV (PAW, Γ point, dipole correction) then relaxed it for up to 12 steps, towards 0.12 eV/Å. Atoms tagged 0 stayed where the potentials put them, and those tagged 2 moved as one body. The undoped stacks' and crystalline oxides' values were calculated beforehand in the DFT code, with the same PAW files. A threshold shift is the vacuum step of a blank, which is the same stack with a layer of HfO₂, less this stack's.", "check_against_measurements": "This method missed its check: for six elements, differences between mean shifts were 0.32 V off, where 0.25 was allowed and predicting no change gives 0.44. That supports a large change's direction, and not its size. The other quantities are unchecked. No measured shift was compared for Ga. Measured with Sc alone, in other stacks: −0.05 V for a whole film of its oxide, with fixed charge taken out (Adachi et al., ECS Transactions 11(4), 157, 2007).", "limits": "There is no silicon channel, gate metal or fixed charge, and the layer was put at the interface by hand. The potentials have no explicit long-range electrostatics. PET-MAD's energies favour large dipoles more than r²SCAN's do, so it probably exaggerates differences between layers. The slab's free faces can set its gap. The melt's height is fixed by an assumed volume for each oxide, which the added thickness mostly repeats.", "note": "This is one small glass. Its step scatters from glass to glass by 0.6 to 1.2 V, depending on the layer, so only the mean of many is a prediction. A state's shares are as the DFT code divides it among the atoms, and another division would give other shares.", "zero_of_the_shifts": "The blank only adds HfO₂ to HfO₂, which should shift nothing, yet its vacuum step lies 0.26 ± 0.05 V from that of the stack with no layer, for an unknown cause. So the zero of these shifts is unsure by about that much, and those from the blank were mostly more negative than the measured ones.", "threshold_shift_of_all_cells_V": {"mean": 0.043, "standard_error": 0.068, "cells": 127, "mean_from_the_stack_with_no_layer": 0.308}, "r2SCAN": {"vacuum_step_hafnia_less_silica_eV": -2.279, "slab_gap_eV": 3.704, "highest_filled_state_shares": {"Si": 0.04, "O": 0.95, "Hf": 0.0, "Ga": 0.0, "Sc": 0.01}, "lowest_empty_state_shares": {"Si": 0.0, "O": 0.4, "Hf": 0.6, "Ga": 0.0, "Sc": 0.0}, "threshold_shift_V": 0.771, "largest_force_left_eV_per_angstrom": 0.115, "dopants": {"Ga": {"effective_coordination_number": 4.1, "oxygen_bond_angstrom": 1.862, "share_of_its_oxygens_on_Si": 0.41, "share_of_its_oxygens_on_Hf": 0.59}, "Sc": {"effective_coordination_number": 4.1, "oxygen_bond_angstrom": 2.032, "share_of_its_oxygens_on_Si": 0.5, "share_of_its_oxygens_on_Hf": 0.5}}, "Si_O_Si_bridges": 41, "oxygens_on_one_Si": 14, "O_O_bonds": 0}, "structure_from_the_learned_potentials": {"cell_angstrom": [10.5, 10.5, 29.0], "elements": "Si O O O O O O Si O Si O O Si O Si Si O O O O O O O Si O Si Si Si O Si O O Si O Si O O O Si Si O O O O O O Si Si O O O O O O Si Si O O O O O Si Si O O O O Si O Si O Si O Hf Hf O Hf Hf Hf O O Hf Hf O O Hf Hf O Hf O O O O O O O Hf O Hf Hf O O O Hf O O O O O O Hf O O Hf O O O Hf O O O Hf O O O Hf O Hf O O O O O O O Hf Hf O Hf Hf O O O O Ga O Sc O Ga O O Ga O O Ga O O O O O Ga O Ga Sc", "tags": "00010101010100010110011010101001110000010110100111100011001011001011111012222121222122121121212221111221221122111111122222211221112121211221211111111111111111111111", "positions_angstrom": [[4.192, 7.309, 6.443], [10.113, 2.678, 7.119], [5.676, 0.878, 5.321], [4.204, 3.592, 13.22], [7.445, 2.252, 6.826], [2.712, 5.37, 12.143], [2.158, 2.069, 6.597], [6.69, 9.215, 11.256], [2.629, 6.923, 6.215], [2.989, 4.611, 13.518], [1.363, 6.406, 8.543], [2.171, 7.367, 10.756], [7.486, 5.762, 8.777], [6.693, 7.176, 8.664], [5.198, 10.013, 6.14], [8.414, 0.33, 9.948], [8.448, 8.192, 6.576], [7.83, 5.171, 10.235], [8.112, 8.423, 11.458], [10.499, 6.681, 6.176], [5.989, 3.708, 5.453], [3.539, 2.694, 10.777], [10.414, 8.246, 10.136], [3.377, 1.341, 7.393], [10.474, 8.72, 12.821], [1.363, 6.176, 6.916], [0.727, 8.881, 14.27], [5.959, 2.256, 6.203], [6.084, 9.371, 12.758], [1.162, 3.162, 7.279], [6.44, 9.789, 7.161], [8.299, 5.881, 12.676], [0.806, 6.895, 10.011], [9.585, 0.018, 11.034], [8.837, 1.728, 7.424], [5.156, 6.067, 6.083], [8.263, 9.516, 8.979], [6.666, 4.734, 7.823], [5.213, 7.354, 9.281], [9.011, 5.114, 11.402], [4.788, 8.552, 5.537], [5.239, 1.374, 12.454], [4.517, 6.272, 10.282], [4.737, 2.256, 7.303], [7.021, 0.252, 10.772], [1.644, 3.34, 8.834], [6.424, 5.077, 6.229], [5.865, 0.308, 13.492], [7.198, 3.771, 13.854], [1.054, 1.895, 10.913], [9.812, 1.924, 14.245], [8.926, 6.031, 8.094], [8.643, 1.626, 9.031], [3.774, 10.405, 6.809], [3.921, 2.277, 12.29], [7.733, 5.274, 14.085], [4.245, 7.67, 8.04], [7.83, 5.786, 5.728], [5.545, 8.604, 10.298], [1.404, 4.589, 6.592], [1.667, 3.793, 14.034], [9.68, 8.927, 11.416], [8.938, 6.659, 6.583], [8.978, 0.225, 6.811], [9.221, 2.182, 19.123], [2.813, 1.052, 8.89], [10.38, 5.808, 10.795], [2.216, 2.22, 9.895], [9.49, 3.67, 11.9], [3.428, 6.664, 11.462], [4.117, 7.497, 12.64], [8.029, 9.513, 7.369], [6.119, 7.036, 17.674], [9.552, 1.511, 23.253], [4.305, 9.344, 22.152], [0.806, 7.905, 23.676], [6.054, 1.509, 23.253], [2.472, 10.439, 19.471], [9.552, 6.76, 23.251], [4.334, 9.467, 20.016], [2.554, 8.228, 21.859], [7.802, 9.347, 22.155], [2.554, 6.757, 23.249], [4.226, 3.801, 16.453], [0.8, 5.464, 23.618], [0.804, 4.094, 22.15], [9.625, 5.951, 19.549], [7.798, 5.467, 23.625], [4.344, 8.193, 18.153], [9.117, 10.06, 17.766], [7.805, 2.659, 23.679], [0.901, 7.46, 15.045], [6.054, 2.98, 21.863], [4.642, 10.295, 14.506], [7.805, 7.908, 23.679], [4.303, 7.905, 23.677], [7.802, 4.097, 22.153], [2.473, 3.746, 18.31], [5.133, 5.716, 16.198], [7.824, 8.475, 18.198], [7.776, 9.8, 19.947], [2.554, 2.977, 21.858], [4.302, 2.656, 23.677], [4.516, 3.118, 18.348], [7.799, 0.218, 23.627], [9.542, 0.258, 21.668], [8.184, 2.307, 16.395], [4.458, 4.313, 19.957], [0.806, 2.656, 23.677], [2.549, 0.253, 21.667], [2.534, 5.596, 19.445], [4.325, 6.852, 19.717], [0.444, 2.671, 16.901], [5.864, 0.32, 19.54], [8.929, 5.289, 15.157], [9.434, 4.694, 17.98], [6.001, 9.55, 17.987], [0.804, 9.344, 22.151], [9.552, 8.232, 21.864], [6.049, 0.257, 21.667], [0.8, 0.215, 23.62], [4.304, 4.095, 22.15], [2.55, 5.503, 21.666], [6.359, 2.084, 18.742], [2.651, 1.491, 12.961], [6.054, 6.757, 23.252], [6.048, 5.506, 21.665], [6.16, 5.812, 19.557], [0.724, 9.494, 20.073], [1.051, 1.309, 19.203], [4.304, 0.214, 23.623], [6.144, 4.553, 17.848], [6.055, 8.23, 21.864], [1.155, 5.353, 16.499], [9.541, 5.507, 21.666], [7.921, 3.285, 18.096], [9.719, 0.276, 19.538], [9.553, 2.981, 21.864], [2.554, 1.508, 23.25], [2.118, 3.5, 16.112], [4.303, 5.463, 23.622], [7.81, 7.097, 19.734], [7.744, 4.462, 19.991], [0.68, 4.318, 20.038], [4.072, 8.514, 14.093], [9.276, 7.209, 17.624], [9.926, 1.077, 16.107], [0.081, 9.986, 15.206], [8.03, 2.358, 14.496], [4.13, 7.728, 15.777], [2.319, 9.36, 14.057], [9.915, 5.898, 16.476], [7.143, 0.794, 14.264], [4.006, 1.32, 19.107], [2.316, 6.733, 15.948], [2.727, 9.28, 17.913], [2.587, 1.581, 15.918], [3.337, 6.352, 17.561], [6.44, 6.023, 14.801], [3.379, 5.519, 14.826], [2.906, 0.579, 14.515], [0.95, 6.734, 19.411], [0.573, 3.02, 18.721], [0.403, 2.565, 12.639]]}, "structure_after_r2SCAN": {"cell_angstrom": [10.5, 10.5, 29.0], "elements": "Si O O O O O O Si O Si O O Si O Si Si O O O O O O O Si O Si Si Si O Si O O Si O Si O O O Si Si O O O O O O Si Si O O O O O O Si Si O O O O O Si Si O O O O Si O Si O Si O Hf Hf O Hf Hf Hf O O Hf Hf O O Hf Hf O Hf O O O O O O O Hf O Hf Hf O O O Hf O O O O O O Hf O O Hf O O O Hf O O O Hf O O O Hf O Hf O O O O O O O Hf Hf O Hf Hf O O O O Ga O Sc O Ga O O Ga O O Ga O O O O O Ga O Ga Sc", "tags": "00010101010100010110011010101001110000010110100111100011001011001011111012222121222122121121212221111221221122111111122222211221112121211221211111111111111111111111", "positions_angstrom": [[4.192, 7.309, 6.443], [10.113, 2.678, 7.119], [5.676, 0.878, 5.321], [3.969, 3.307, 13.302], [7.445, 2.252, 6.826], [2.718, 5.133, 11.942], [2.158, 2.069, 6.597], [6.631, 9.184, 11.23], [2.629, 6.923, 6.215], [2.8, 4.417, 13.356], [1.363, 6.406, 8.543], [2.152, 7.28, 10.8], [7.486, 5.762, 8.777], [6.693, 7.176, 8.664], [5.198, 10.013, 6.14], [8.37, 0.33, 9.946], [8.448, 8.192, 6.576], [7.798, 5.14, 10.217], [8.029, 8.345, 11.36], [10.499, 6.681, 6.176], [5.989, 3.708, 5.453], [3.36, 2.571, 10.871], [10.417, 8.233, 10.117], [3.377, 1.341, 7.393], [10.276, 8.555, 12.798], [1.363, 6.176, 6.916], [0.625, 8.691, 14.17], [5.959, 2.256, 6.203], [6.041, 9.23, 12.744], [1.162, 3.162, 7.279], [6.44, 9.789, 7.161], [8.253, 5.821, 12.631], [0.792, 6.868, 10.004], [9.499, -0.027, 11.078], [8.837, 1.728, 7.424], [5.156, 6.067, 6.083], [8.263, 9.516, 8.979], [6.666, 4.734, 7.823], [5.213, 7.354, 9.281], [8.981, 5.068, 11.354], [4.788, 8.552, 5.537], [4.994, 1.109, 12.44], [4.527, 6.192, 10.192], [4.737, 2.256, 7.303], [6.974, 0.229, 10.776], [1.644, 3.34, 8.834], [6.424, 5.077, 6.229], [5.647, 0.1, 13.509], [6.988, 3.624, 13.507], [0.901, 1.746, 10.763], [9.496, 1.658, 14.011], [8.926, 6.031, 8.094], [8.643, 1.626, 9.031], [3.774, 10.405, 6.809], [3.68, 2.016, 12.341], [7.539, 5.09, 13.898], [4.245, 7.67, 8.04], [7.83, 5.786, 5.728], [5.462, 8.612, 10.284], [1.404, 4.589, 6.592], [1.442, 3.624, 13.822], [9.586, 8.857, 11.358], [8.938, 6.659, 6.583], [8.978, 0.225, 6.811], [8.971, 1.93, 18.856], [2.813, 1.052, 8.89], [10.34, 5.799, 10.786], [2.128, 2.163, 9.864], [9.435, 3.61, 11.817], [3.428, 6.485, 11.372], [4.18, 7.216, 12.578], [8.029, 9.513, 7.369], [5.898, 6.805, 17.485], [9.297, 1.268, 22.986], [4.049, 9.101, 21.885], [0.55, 7.662, 23.409], [5.798, 1.266, 22.986], [2.217, 10.219, 19.193], [9.297, 6.517, 22.985], [4.077, 9.23, 19.757], [2.299, 7.985, 21.592], [7.547, 9.104, 21.888], [2.298, 6.514, 22.982], [3.986, 3.652, 16.221], [0.545, 5.222, 23.352], [0.548, 3.851, 21.883], [9.382, 5.717, 19.31], [7.543, 5.224, 23.358], [4.098, 7.964, 17.918], [8.858, 9.83, 17.472], [7.549, 2.416, 23.412], [0.613, 7.316, 15.037], [5.798, 2.737, 21.597], [4.432, 10.026, 14.47], [7.549, 7.666, 23.413], [4.047, 7.663, 23.411], [7.546, 3.854, 21.886], [2.218, 3.482, 18.058], [4.914, 5.515, 15.982], [7.56, 8.226, 17.961], [7.536, 9.554, 19.683], [2.298, 2.734, 21.591], [4.046, 2.413, 23.411], [4.27, 2.867, 18.073], [7.543, -0.025, 23.361], [9.286, 0.015, 21.401], [7.947, 2.196, 16.164], [4.202, 4.049, 19.692], [0.55, 2.413, 23.41], [2.294, 0.01, 21.4], [2.284, 5.327, 19.193], [4.085, 6.607, 19.494], [0.218, 2.372, 16.605], [5.604, 0.089, 19.275], [8.642, 4.926, 15.057], [9.257, 4.418, 17.776], [5.752, 9.321, 17.74], [0.548, 9.101, 21.884], [9.297, 7.989, 21.597], [5.793, 0.014, 21.401], [0.545, -0.028, 23.353], [4.048, 3.852, 21.884], [2.295, 5.26, 21.399], [6.11, 1.84, 18.475], [2.395, 1.206, 12.961], [5.798, 6.514, 22.985], [5.792, 5.263, 21.399], [5.906, 5.586, 19.316], [0.474, 9.264, 19.805], [0.793, 1.075, 18.927], [4.048, -0.028, 23.356], [5.904, 4.328, 17.614], [5.799, 7.988, 21.597], [0.922, 5.079, 16.277], [9.286, 5.264, 21.4], [7.657, 3.078, 17.877], [9.467, 0.031, 19.264], [9.298, 2.739, 21.597], [2.298, 1.265, 22.984], [1.904, 3.219, 15.88], [4.048, 5.221, 23.355], [7.568, 6.864, 19.516], [7.497, 4.228, 19.747], [0.44, 4.057, 19.785], [3.988, 8.247, 13.988], [9.014, 6.951, 17.396], [9.598, 0.856, 15.874], [0.282, 9.997, 15.034], [7.764, 2.24, 14.275], [4.002, 7.5, 15.679], [2.229, 8.983, 13.871], [9.695, 5.646, 16.268], [6.865, 0.663, 14.319], [3.769, 1.082, 18.881], [2.058, 6.486, 15.798], [2.484, 9.046, 17.647], [2.594, 1.367, 15.873], [3.076, 6.113, 17.367], [6.246, 5.834, 14.609], [3.136, 5.414, 14.61], [2.612, 0.238, 14.51], [0.705, 6.481, 19.172], [0.287, 2.789, 18.433], [0.198, 2.311, 12.49]]}, "run_times": ["melt and quench of 2 cells with the learned potential PET-MAD, 64 runs (164 atoms): 2,055 to 5,384 s each on 4 vCPUs (AMD EPYC, Intel Xeon).", "r²SCAN relaxation, 128 runs (164 atoms): 103 to 858 s each on 16 vCPUs (AMD EPYC, Intel Xeon).", "HSE06 single point, 4 runs (164 atoms): 388 to 704 s each on 16 vCPUs (AMD EPYC, Intel Xeon)."]}